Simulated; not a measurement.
{"formula": "Y2Sc4Al3C3", "space_group": "C2/c", "property": "magnetic ground state among collinear orders", "method": {"name": "r²SCAN", "program": "dft", "known_error": "On metals with no moment on V to Ni or in an f shell in our tests, it told rightly whether a magnet has a net moment or is an antiferromagnet in 4 of 7, gave moments to 7 of 18 that have no magnetic order, and made weak magnets' moments several times too large."}, "notes": ["The moments are spins alone, and a site's is that within a sphere whose radius is about 0.4 of its atom's shortest bond.", "A label such as Sc1 counts that element's sites, in the structure's order.", "No start had opposed spins."], "caution": "Some of these results are doubtful; see the notes after them.", "values": {"magnetic_order": "ferromagnetic", "kind_of_order_is_decided_in_this_method": false, "net_moment_μB_per_formula_unit": 0.98, "magnetisation_T": 0.052, "site_moments_μB": {"Sc1": 0.04, "Sc2": 0.04, "Al1": 0.05, "Al2": 0.04}, "spin_polarisation_at_fermi_level_percent": -18, "list_of_orders": [{"order": "parallel spins", "energy_meV_per_magnetic_atom": 0}, {"order": "no moments", "energy_meV_per_magnetic_atom": 4.4}]}, "structure": {"cell": {"a": 10.12, "b": 5.843, "c": 15.263, "beta": 102.94}, "sites": [["Y", "8f", 0.0468, 0.0824, 0.895], ["Sc", "8f", 0.1092, 0.4121, 0.0771], ["Sc", "8f", 0.2265, 0.4185, 0.4229], ["Al", "4e", 0, 0.4221, 0.25], ["Al", "8f", 0.2467, 0.1619, 0.2501], ["C", "4c", 0.25, 0.25, 0], ["C", "8f", 0.0848, 0.2544, 0.4998]], "relaxed_in": "r²SCAN", "starting_structure": "a calculated one from the Open Quantum Materials Database"}, "ground_state": {"method": "r²SCAN", "program": "dft", "energy_above_hull_meV_per_atom": 69}, "notes_on_the_results": {"notes": ["By their coarse meshes of k-points, the list's energies can be several meV off.", "The polarisation is averaged over about 0.1 eV, and is negative since it favours the minority spin.", "The magnetic order is undecided, since the lowest states are too close to rank with confidence. One of them has no moments, and the values are for another. DFT often gives a metal weak moments that the real one lacks, so this one's may not be real.", "This is the lowest state found from two collinear starts. The list's distances and energies, per Sc, are from rougher runs with fewer k-points, on the structure relaxed from parallel spins. With the two compared states relaxed and with the full k-points, the best other state lies 2.7 meV per Sc higher. Most of the moment lies outside the spheres of the atoms that count as magnetic, so these energies aren't couplings between those atoms' spins."]}}